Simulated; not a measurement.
{"formula": "Pd8AuSe2", "space_group": "Cm", "property": "electric field gradients and quadrupole couplings", "method": {"name": "r²SCAN", "program": "dft", "known_error": "These runs use's own PAW data, which differ from the ground state's."}, "notes": ["The gradients are for atoms at rest. Vzz is the tensor's principal value of largest size. A coupling is the size of eQVzz/h, for the isotope's tabulated quadrupole moment Q (Stone, IAEA, INDC(NDS)-0833, 2021). A site's number counts its element's sites in the structure's order.", "Spin–orbit coupling is left out, which can move the gradients at and beside Au. In our tests it moved some heavy elements' by next to nothing, and Bi's in Bi₂Se₃ by over half."], "caution": "Some of these results are doubtful; see the notes after them.", "values": {"sites": {"Pd1": {"Vzz_1e21_V_per_m2": null}, "Pd2": {"Vzz_1e21_V_per_m2": null}, "Pd3": {"Vzz_1e21_V_per_m2": null}, "Pd4": {"Vzz_1e21_V_per_m2": null}, "Pd5": {"Vzz_1e21_V_per_m2": null}, "Au": {"Vzz_1e21_V_per_m2": 10.7, "asymmetry": 0.21, "Vzz_axis": "at 70° to its shortest bond (to Pd)", "isotope": "197Au", "quadrupole_coupling_size_MHz": 141, "highest_NQR_line_MHz": 71.2}, "Se": {"Vzz_1e21_V_per_m2": 3.08, "asymmetry": 0.15}}}, "structure": {"cell": {"a": 6.934, "b": 12.521, "c": 4.837, "beta": 122.53}, "sites": [["Pd", "2a", 0, 0, 0], ["Pd", "2a", 0.2316, 0, 0.6986], ["Pd", "4b", 0.1082, 0.3842, 0.7386], ["Pd", "4b", 0.3994, 0.1982, 0.0613], ["Pd", "4b", 0.4292, 0.3257, 0.5753], ["Au", "2a", 0.6605, 0, 0.2782], ["Se", "4b", 0.1932, 0.1594, 0.3556]], "relaxed_in": "r²SCAN", "starting_structure": "a calculated one from the Alexandria database"}, "ground_state": {"method": "r²SCAN", "program": "dft", "energy_above_hull_meV_per_atom": 53, "magnetic_order": "none"}, "notes_on_the_results": {"notes": ["In 10²¹ V/m², Vzz comes out as +3.99 (asymmetry 0.09) at Pd1, −4.42 (asymmetry 0.54) at Pd2, +5.72 (asymmetry 0.43) at Pd3, −5.9 (asymmetry 0.92) at Pd4 and −5.48 (asymmetry 0.63) at Pd5. That isn't given as a value, since it's what is left of large parts that cancel, on which our codes have disagreed.", "By Löwdin's projections in the DFT code, Au's d orbitals hold 9.76 electrons, and dxy + dx²−y² − (dxz + dyz)/2 − dz² is −0.03, with z along the axis of Vzz. These counts move charge from anions to cations, so they compare only between sites with like neighbours, and to about 0.03 electron. A positive imbalance makes Vzz more positive, but uneven p orbitals, which aren't counted, often outweigh it.", "The gradient at Au is less sure than the known error says. Those of linear gold(I) were 11 to 38% too small, and those of square-planar gold(III) up to 1.9 mm/s off, most of all where the measured one is near zero.", "At Se, a coarser mesh of k-points may change the gradient by up to a quarter, or by 0.04 × 10²¹ V/m² where it is small.", "Where the asymmetry is near 1, Vzz's sign and axis say little."]}, "run_times": {"this_property": ["r²SCAN single point with electric field gradients (11 atoms, 1,134 k-points): 61 s on 16 vCPUs (Intel Xeon).", "r²SCAN single point with electric field gradients on a coarser k-mesh as a check (11 atoms, 480 k-points): 4.1 min on 4 vCPUs (Intel Xeon).", "r²SCAN single point (11 atoms, 480 k-points): 51 s on 16 vCPUs (Intel Xeon).", "Together these used 46 vCPU-minutes."]}}